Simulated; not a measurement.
{"formula": "Ni2TiSn", "space_group": "Fm-3m", "property": "relaxed structure and ground state", "method": {"name": "r²SCAN+D4", "program": "dft", "in_general": "The crystal is relaxed with density functional theory in a plane-wave PAW code, using r²SCAN+D4, with spin. That is r²SCAN, a meta-GGA functional, with the D4 correction for dispersion forces. DFT starts from a learned potential's guess (PET-MAD or PET-OMat) where that lies near the starting structure, and from the starting structure too where the guess goes far. A few collinear magnetic orders are tried wherever a moment survives, and the relaxation keeps the starting symmetry unless such an order lowers it. All this is at 0 K, for perfectly ordered crystals, without zero-point energy, spin–orbit coupling or a Hubbard U. D4 adds an attraction between pairs of atoms, whose strength goes by their elements, their numbers of neighbours and their estimated charges, and a term for triples. For many elements the pairs' strength can change abruptly with the number of neighbours, which put steps of up to 40 meV per atom in the energies of their measured crystals as we scaled the cells. Such steps turned up with Be, Na, Mg, K, Ca, Cr, Mn, Fe, Co, Ni, Rb, Sr, Tc, Ru, Pd, In, Sn, Cs, Ba, Eu, Re, Os, Tl and Pb, though seldom with some of them. Smaller ones, of up to about 7 meV per atom, also turned up with some of the other elements, most often Mo and W.", "caveats": ["Grey tin, the reference for Sn, really lies about 0.02 eV per atom below white tin, the metal (Mehl et al., arXiv:2010.07168), and r²SCAN makes that 0.13. So a metal's formation energy can be about 0.1 eV too high for each Sn atom, as our fit to measured intermetallics also finds, with a wide scatter. That changes its energy above competing phases only as far as elemental Sn is one of those competing phases."]}, "notes": ["Grey tin, the reference for Sn, really lies about 0.02 eV per atom below white tin, the metal (Mehl et al., arXiv:2010.07168), and r²SCAN makes that 0.13. So a metal's formation energy can be about 0.1 eV too high for each Sn atom, as our fit to measured intermetallics also finds, with a wide scatter. That changes its energy above competing phases only as far as elemental Sn is one of those competing phases.", "The dispersion term of r²SCAN+D4 can change abruptly with an atom's number of neighbours. As we scaled measured crystals' cells, this put steps of up to 12 meV per atom in the energies of some with Ni, and of up to 7 meV per atom in the energies of some with Sn. We didn't check this crystal or its elements' references for such a step. One could make its cell and energy wrong."], "structure": {"cell": {"a": 6.05}, "sites": [["Ni", "8c", 0.25, 0.25, 0.25], ["Ti", "4a", 0, 0, 0], ["Sn", "4b", 0.5, 0.5, 0.5]], "relaxed_in": "r²SCAN+D4", "starting_structure": "a measured one from the Crystallography Open Database", "before_relaxation": {"space_group": "Fm-3m", "cell": {"a": 6.089}, "sites": [["Ni", "8c", 0.25, 0.25, 0.25], ["Ti", "4a", 0, 0, 0], ["Sn", "4b", 0.5, 0.5, 0.5]]}}, "values": {"volume_Å3_per_atom": 13.84, "density_g_per_cm3": 8.52, "formation_energy_eV_per_atom": -0.446, "band_gap_eV": 0.0, "magnetic_order": "none"}, "measured": ["Measured at an unlisted temperature: a = 6.089 Å (Jeitschko, Metallurgical Transactions 1, 3159, 1970; COD 1538588). The relaxed volume is 1.9% smaller."], "notes_on_the_results": {"notes": ["Relaxed Ni₂TiSn: space group Fm-3m, 4 atoms in the primitive cell, 13.84 Å³ per atom, 8.52 g/cm³", "Neighbours: Ni has 4 Sn at 2.62 Å, 4 Ti at 2.62 Å and 6 Ni at 3.03 Å. Ti has 8 Ni at 2.62 Å and 6 Sn at 3.03 Å. Sn has 8 Ni at 2.62 Å and 6 Ti at 3.03 Å.", "Formation energy: −0.446 eV per atom, from ferromagnetic fcc Ni (space group Fm-3m), ω-Ti (space group P6/mmm; r²SCAN+D4 puts this form 18 meV per atom lower than hcp Ti) and grey Sn (space group Fd-3m).", "Magnetism: no moments. No lower state came from starting with parallel or opposed spins.", "Band gap (r²SCAN+D4): none, so it is a metal. The density of states at the Fermi level, averaged over about 0.1 eV, is 0.58 per eV per atom."]}, "run_times": {"this_calculation": ["r²SCAN+D4 single point, 7 runs: from 4 s (4 atoms, 8×8×8 k-mesh, light settings) to 10 s (8 atoms, 256 k-points, spin-polarised, light settings) on 4 vCPUs (Intel Xeon), summing to 43 s.", "r²SCAN+D4 relaxation, 2 runs (4 atoms): 6 s (9×9×9 k-mesh, 5 steps) and 11 s (16×16×16 k-mesh, 4 steps) on 4 vCPUs (Intel Xeon).", "r²SCAN+D4 single point with band energies (4 atoms, 9×9×9 k-mesh, bands at 132 k-points): 6 s on 4 vCPUs (Intel Xeon).", "Together these used 4.4 vCPU-minutes."]}}